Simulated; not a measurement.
{"title": "A matched pair for the selective deposition of Ru: RuO₄, with no inhibitor, on Mo(110) and on SiO₂", "precursor": "RuO₄ [ruthenium tetroxide]", "co-reactant": "H₂ [hydrogen]", "series": ["Selective deposition: RuO₄ [ruthenium tetroxide], with no inhibitor, on two surfaces. The first is each member in turn, and the second is amorphous SiO₂ with 4.1 OH per nm²", "Selective deposition: each precursor, with no inhibitor, on two surfaces. The first is bare Mo(110), and the second is amorphous SiO₂ with 4.1 OH per nm²"], "method": "Plane-wave PAW DFT, on periodic slabs. Learned potentials quenched any glass and proposed the poses and paths, and r²SCAN+rVV10 refined the lowest, so it gives the structures, bond lengths and charges. The other functionals' energies are single points on those structures, with hybrids only where the slab has a gap. A lower pose or path may exist, and only a few sorts of first reaction were searched.", "known_errors": "Such calculations failed our test of whether they predict a measured selectivity. A kinetic rule, which we fixed beforehand, turned their energies into a call of growth on one surface, on the other, or with no selectivity. It was right for 22 of 50 published cases (44%), where always saying “no selectivity” is right for 25. Of the 25 selective cases it got 6 and had 3 backwards, and it called 9 of the other 25 selective. Where all the functionals agreed it was right for 19 of 38. On 24 further cases it got 11, as does that same guess. This tests the slabs, the energies and that rule together, and says nothing of any one energy's accuracy. The simpler comparisons of rates that are given here weren't tested themselves, and neither they nor the methods' agreement should be read as a forecast of whether or where a film grows. Each surface is one small, ideal patch, which is taken to stay as it is. A rate is that of the most reactive site that was found, however scarce, so a face with few such sites can seem as reactive as one with many. Steps, grain boundaries, dirt, later reactions, the precursor's decomposition in the gas and the growth of nuclei are left out, so a ratio of first steps' rates isn't a film's selectivity. This method's transition states missed our check against measurements: r²SCAN+rVV10 put 18 of 19, mostly of small molecules on silicon and metals, lower against the gas than experiments do, and was off by 0.38 eV on average (76% of their mean size, or 3.7 decades in a rate at 250 °C), and rev-vdW-DF2 by 0.30 eV (59%). A second check judged r²SCAN+rVV10's mean errors by pass marks that we fixed beforehand. Its measurements are mostly of small molecules, and its desorptions mostly of weakly bound ones, near 200 K. The 55 free-energy barriers to desorption from metals were 22% off, mostly too high, which passes, but is no better than guessing one value for all (rev-vdW-DF2 was 30% off, mostly too low, and misses). Without Au and Ag r²SCAN+rVV10's error is 32%, which would miss. The 31 on bare oxides and graphite were 18% off, which passes (rev-vdW-DF2 was 29% off, and misses). The 20 prefactors of desorption were 1.5 decades off, mostly too high, which only just passes, but is no better than guessing one value for all. The 16 free-energy barriers to a first reaction on metals were 26% off, mostly too low, which misses (rev-vdW-DF2 was 26% off, mostly too low, and misses). The 14 free-energy barriers to a layer's decomposition on metals were 51% off, mostly too high, which misses, and is no better than guessing one value for all (rev-vdW-DF2 was 50% off, and misses). The worst was four times too high, in a perfect layer that left its fragments no free site, and 3 more layers gave no value. The 10 chances that a precursor reacts at a collision were 4.2 decades off, too high in 8, which misses, and is no better than guessing one value for all (rev-vdW-DF2 was 4.0 decades off, too high in 8, and misses). About half of those references are our estimates from the dose that saturates a face, whereas the calculation is for its best site. The 12 chances that H₂ or CH₄ reacts at a collision with a metal were 1.6 decades off, too high in 12, which passes (rev-vdW-DF2 was 1.0 decades off, too high in 10, and passes). The 43 full layers' densities were 27% off, which misses. On metals the outcome was right for 42 of 43 molecules that react on heating, and 18 of 27 that leave whole, which misses. Another 5 of its slowest cases hadn't ended. No rate was checked for a precursor of Mo, Ru or Hf, on a native oxide, or for any precursor on a layer. The SiO₂ slab isn't in its lowest form. The values here count from the slab as it was prepared, unless they say otherwise.", "definitions": "Energies are electronic ones, in eV, with no zero-point term. A binding energy, a top and a reaction energy count from the surface and the molecule apart, and are negative where they lie lower. A reaction's top is its highest saddle, or what stands in for one, and its products may lie higher still. Its barrier is that top above the whole molecule's bound state, as it's given. No barrier was searched between that state and the gas or a path's start, so the desorption barrier is taken as the binding's size. A reaction's values are those of the site where its path was followed, and its product may lie lower at another. A table of the fastest reaction's rates takes each method's own fastest at each temperature. A star marks what is bound to the surface, and ·H a molecule or ligand that has taken up a hydrogen.", "rates": {"about": "Rates are by transition-state theory, from each named method's energies on r²SCAN+rVV10's structures, with a value for each temperature. The spread is the range of the methods' logarithms. rev-vdW-DF2 and optB88-vdW are close kin, so their agreement shows little. Gases are ideal, with their translation, rigid rotation, symmetry number and spin. Calculated vibrations are r²SCAN+rVV10's harmonic ones, of the whole molecule and of the surface's light atoms that it engages. A small imaginary one counts as real, and any under 50 cm⁻¹ is raised to that. Every site is taken to cover 0.2 nm², to match the calculated one, to ignore its neighbours and to trap each molecule that strikes it while it's empty. Desorption follows from that by detailed balance. “At once” marks a constant over kT/h, about 10¹³ s⁻¹, where this theory fails and no spread is given. A reaction's rate is how fast an unreacted site is converted for good, if that were its only reaction. A product can fall back until its by-product leaves, or until a further step uses it up, which is assumed to take a second. Only the time that a site spends unreacted is counted, so a rate can exceed that step's. An H atom that splits off an arriving molecule on a metal is assumed not to return. The rate includes the wait for a molecule, so it can't exceed the collisions, and methods that all reach that limit may still differ on the barrier. Tunnelling, other conformers and a weakly bound molecule's free gliding are left out, so the spread isn't the whole error. These are single steps on an ideal face, and not rates of growth.", "celsius": [150, 250, 350], "pressures_Pa": {"precursor": 10, "co-reactant": 100}}, "surfaces": {"Mo(110)": {"is": "bare Mo(110)", "work_function_eV": {"r²SCAN+rVV10": 4.74}}, "SiO₂": {"is": "amorphous SiO₂ with 4.1 OH per nm²", "note": "This is one patch of 1.5 nm² of one glass, whose sites differ from each other and from other patches'. It has strained small rings, and hollows about 5 Å deep.", "slab's_band_edges_from_the_vacuum_eV": {"r²SCAN+rVV10": {"highest_filled": -8.15, "lowest_empty": -1.93}, "HSE06-D3(BJ)": {"highest_filled": -9.09, "lowest_empty": -1.75}}}}, "precursor_on_the_clean_surfaces": {"Mo(110)": {"cell": "1.12 nm², 64 atoms before the gas, 3×3 k-points and 540 eV", "whole_molecule": {"held_by": "4 bonds between its O and the face's Mo and 4 bonds between its Ru and the face's Mo", "shortest_distances_Å": {"its O to the face's Mo": 1.83, "its Ru to the face's Mo": 2.56}, "its_most_stretched_bond": "Ru–O, by 18%", "bader_charge_of_the_bound_molecule_e": -2.75, "binding_energy_eV": {"r²SCAN+rVV10": -8.91, "rev-vdW-DF2": -8.1, "optB88-vdW": -8.19, "spread": "0.81 eV (9%)"}, "vibrations": "calculated", "desorption": {"log10_prefactor_per_second_at_250_C": 17.6, "log10_rate_constant_per_second": {"r²SCAN+rVV10": [-87.8, -67.6, -54.0], "rev-vdW-DF2": [-78.1, -59.8, -47.4], "optB88-vdW": [-79.2, -60.7, -48.2], "spread": [9.7, 7.8, 6.6]}}}, "fastest_reaction_by_r²SCAN+rVV10_at_250_C": {"equation": "RuO₄ → Ru* + O* + O* + O* + O*", "doubts": ["Some of these results are doubtful; see the notes after them."], "sort": "a reaction in which its Ru–O bond parts", "lengths_at_its_top_Å": {"Ru–O, parting": 1.93}, "bader_charge_of_the_gas's_atoms_at_its_end_e": -4.97, "top_eV": {"r²SCAN+rVV10": -6.07, "rev-vdW-DF2": -5.47, "optB88-vdW": -5.63, "spread": "0.60 eV (10%)"}, "reaction_energy_eV": {"r²SCAN+rVV10": -14.06, "rev-vdW-DF2": -12.92, "optB88-vdW": -12.98, "spread": "1.14 eV (8%)"}, "vibrations": "calculated", "log10_prefactor_per_second_at_250_C": 13.9, "notes_on_the_results": {"doubts": ["Its reaction energy is that of a lower form of the product, to which no way was calculated."]}}, "other_reactions": [{"equation": "RuO₄ → RuO₃* + O*", "notes_on_the_results": {"doubts": ["No path was found."]}}], "notes_on_the_results": {"doubts": ["No result was reached for scission of its Ru–O bond, which might be fast."]}}, "SiO₂": {"cell": "1.45 nm², 101 atoms before the gas, 1×1 k-points and 540 eV", "whole_molecule": {"held_by": "no bond or hydrogen bond, going by distances", "shortest_distances_Å": {"its Ru to the face's O": 3.24}, "bader_charge_of_the_bound_molecule_e": -0.02, "binding_energy_eV": {"r²SCAN+rVV10": -0.64, "rev-vdW-DF2": -0.49, "optB88-vdW": -0.7, "HSE06-D3(BJ)": -0.7, "ωB97M-V": -0.62, "spread": "0.21 eV (33%)"}, "vibrations": "calculated", "desorption": {"log10_prefactor_per_second_at_250_C": 15.2, "log10_rate_constant_per_second": {"r²SCAN+rVV10": [8.9, 10.1, 10.9], "rev-vdW-DF2": [10.6, 11.5, 12.1], "optB88-vdW": [8.2, 9.5, 10.4], "HSE06-D3(BJ)": [8.2, 9.6, 10.5], "ωB97M-V": [9.1, 10.3, 11.1], "spread": [2.4, 2.0, 1.7]}}}, "fastest_reaction_by_r²SCAN+rVV10_at_250_C": {"equation": "O–H* + RuO₄ → O–RuO₃(OH)*", "doubts": ["Some of these results are doubtful; see the notes after them."], "sort": "addition of the face's O–H to its oxo ligand", "lengths_at_its_top_Å": {"O–H, parting": 1.39, "H–O, forming": 1.07, "Ru–O, forming": 2.22}, "bader_charge_of_the_gas's_atoms_at_its_end_e": -0.1, "top_eV": {"r²SCAN+rVV10": 0.64, "rev-vdW-DF2": 0.71, "optB88-vdW": 0.53, "HSE06-D3(BJ)": 0.81, "ωB97M-V": 0.97, "spread": "0.44 eV (69%)"}, "reaction_energy_eV": {"r²SCAN+rVV10": 0.51, "rev-vdW-DF2": 0.62, "optB88-vdW": 0.41, "HSE06-D3(BJ)": 0.64, "ωB97M-V": 0.67, "spread": "0.26 eV (51%)"}, "vibrations": "calculated", "log10_prefactor_per_second_at_250_C": 11.0, "notes_on_the_results": {"doubts": ["By r²SCAN+rVV10 at 250 °C its product mostly falls back, so its rate rests on the assumed further step, and would be higher if that is quicker."]}}}}, "co_reactant_on_the_clean_surface": {"Mo(110)": {"cell": "1.12 nm², 64 atoms before the gas, 3×3 k-points and 510 eV", "whole_molecule": {"held_by": "2 bonds between its H and the face's Mo", "shortest_distances_Å": {"its H to the face's Mo": 1.88}, "its_most_stretched_bond": "H–H, by 17%", "bader_charge_of_the_bound_molecule_e": -0.17, "binding_energy_eV": {"r²SCAN+rVV10": -0.5, "rev-vdW-DF2": -0.4, "optB88-vdW": -0.35, "spread": "0.15 eV (30%)"}, "vibrations": "calculated", "desorption": {"log10_prefactor_per_second_at_250_C": 14.5, "log10_rate_constant_per_second": {"r²SCAN+rVV10": [9.2, 10.2, 10.9], "rev-vdW-DF2": [10.3, 11.1, 11.7], "optB88-vdW": [10.9, 11.6, 12.1], "spread": [1.7, 1.4, 1.2]}}}, "fastest_reaction_by_r²SCAN+rVV10_at_250_C": {"equation": "H₂ → H* + H*", "sort": "scission of its H–H bond", "lengths_at_its_top_Å": {"H–H, parting": 1.06}, "bader_charge_of_the_gas's_atoms_at_its_end_e": -0.98, "barrier_eV": {"r²SCAN+rVV10": 0.05, "rev-vdW-DF2": 0.07, "optB88-vdW": 0.08, "spread": "0.03 eV"}, "top_eV": {"r²SCAN+rVV10": -0.45, "rev-vdW-DF2": -0.34, "optB88-vdW": -0.27, "spread": "0.18 eV (40%)"}, "reaction_energy_eV": {"r²SCAN+rVV10": -1.62, "rev-vdW-DF2": -1.41, "optB88-vdW": -1.33, "spread": "0.29 eV (18%)"}, "vibrations": "calculated"}, "log10_rate_of_the_fastest_reaction_per_site_per_second": {"r²SCAN+rVV10": [6.3, 6.2, 6.2], "rev-vdW-DF2": [6.3, 6.2, 6.1], "optB88-vdW": [6.2, 6.2, 6.1], "spread": [0.1, 0.0, 0.1]}}}, "comparison": {"about": "These are calculated steps on ideal slabs, and no forecast of whether or where a film grows, even where the methods agree. A rule that we built on such steps called 22 of 50 published cases of selective deposition rightly (44%), where always saying “no selectivity” gets 25. What follows comes from the same states as the rates above. The precursor's uptake is how often an empty site gains it for at least a second. Where the bound molecule stays that long, every collision is assumed to count, less any that a calculated saddle before that state turns back. Otherwise it's the collisions times the chance of its likeliest reaction that leaves its central atom there. It has a range where a product can fall back or carry that atom off, or where the whole molecule, if it ignored its neighbours, would fill most sites but leaves within a second, as the further step that uses that state up takes a second or no time. Where r²SCAN+rVV10 has a by-product leave within that second, its calculated exit is the further step, and gives no range.", "log10_of_the_precursor's_uptake_on_Mo(110)_over_that_on_SiO₂": {"r²SCAN+rVV10": ["11.3 to 23.4", "10.0 to 22.0", "9.1 to 21.1"], "rev-vdW-DF2": ["12.2 to 24.7", "10.7 to 23.1", "9.6 to 21.9"], "optB88-vdW": ["10.1 to 22.2", "9.0 to 21.1", "8.2 to 20.3"], "spread": [2.5, 2.0, 1.6]}, "at_250_C": "By r²SCAN+rVV10, on Mo(110) the precursor binds by 8.9 eV and stays, and is assumed to be taken up at every collision, which is an upper limit, as any barrier on its way in is left out. On SiO₂ the precursor is taken up by reacting (O–H* + RuO₄ → O–RuO₃(OH)*), at under 10^-10 s⁻¹, or at about 10^-6 s⁻¹ if that product, which can fall back, is used up at once. Its calculated uptake is at least tenfold faster on Mo(110) by all 3 methods."}, "run_times": {"about": "Measured hours of all the calculations that this pair draws on, most of which other records share. A card is a GPU.", "programs": ["dft", "dft", "PET-MAD-S 1.6.0", "simple-dftd3 1.7"], "r²SCAN+rVV10": {"core_hours": 289.87}, "rev-vdW-DF2": {"core_hours": 19.45}, "optB88-vdW": {"core_hours": 20.45}, "HSE06-D3(BJ)": {"core_hours": 0.04, "card_hours": 0.03}, "ωB97M-V": {"core_hours": 0.08, "card_hours": 0.05}, "searches, and other runs": {"core_hours": 56.47, "card_hours": 0.03}}}